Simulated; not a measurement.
{"formula": "Pd2As", "space_group": "Cmc2_1", "property": "Seebeck coefficient against doping and temperature", "of": {"carriers": "holes"}, "method": {"name": "Boltzmann equation at a constant relaxation time, on r²SCAN's bands with spin–orbit coupling", "program": "The DFT code and BoltzTraP2 26.3.1", "known_error": "In our tests on six undoped semimetals at 300 K, it had the wrong sign in four, and missed the measured coefficients by 9 to 177 μV/K. In later tests with the DFT code on ScAs and WSi₂, whose bands overlap by over 1 eV, it had the right signs, and missed their small coefficients by up to 7 μV/K. Our only test on a doped crystal whose bands overlap by over 0.1 eV in r²SCAN was Cu₃SbSe₄, which is really a semiconductor, and there it missed measured coefficients by up to 340 μV/K. Our checks add no k-points between the lines that a note describes, so a value can occasionally be off by several times what they show, above all where many bands cross near an edge, as in a supercell."}, "notes": ["Each mass is that of one parabolic band with as many holes and the same conductivity or Seebeck coefficient. Those are of the holes alone, and count the undoped crystal's own among them.", "The values without an axis are for grains of all orientations side by side.", "While one sign of carrier conducts, the coefficient depends on how the relaxation time changes with energy, and not on its length. The second set of values has scattering in proportion to the density of states, which in doped crystals missed measurements by more, nearly always falling short, and sometimes had the wrong sign. Among undoped semimetals it had the measured sign in CoSi, NbP, NbAs, TaAs and ScAs, but on r²SCAN's bands not in Fe₂VAl.", "Doping only moves the Fermi level in the static crystal's bands, which is crude at 10²¹ per cm³. Phonon drag and polarons are left out, and whether the crystal can be so doped or so heated isn't calculated."], "caution": "Some of these results are doubtful; see the notes after them.", "values": {"net_doping_per_cm3": [1e+18, 1e+19, 1e+20, 1e+21], "seebeck_coefficient_microvolt_per_K": {"300 K": [-8, -8, -8, -4], "600 K": [-4, -4, -4, 3], "900 K": [0, 0, 1, 7]}, "seebeck_coefficient_with_scattering_by_density_of_states_microvolt_per_K": {"300 K": [-3, -3, -4, -11], "600 K": [-11, -11, -11, -15], "900 K": [-17, -17, -17, -19]}, "seebeck_coefficient_by_axis_microvolt_per_K": {"a": {"300 K": [-10, -10, -10, -4], "600 K": [-7, -7, -6, 1], "900 K": [-2, -2, -2, 5]}, "b": {"300 K": [-4, -4, -5, -5], "600 K": [1, 1, 1, 3], "900 K": [7, 7, 8, 10]}, "c": {"300 K": [-10, -10, -10, -2], "600 K": [-8, -8, -7, 3], "900 K": [-5, -4, -4, 4]}}, "conductivity_over_relaxation_time_1e18_per_ohm_m_s": {"300 K": [170, 170, 170, 160], "600 K": [170, 170, 170, 170], "900 K": [170, 170, 170, 170]}, "conductivity_over_relaxation_time_by_axis_1e18_per_ohm_m_s": {"a": {"300 K": [170, 170, 170, 160], "600 K": [180, 180, 180, 170], "900 K": [180, 180, 180, 180]}, "b": {"300 K": [170, 170, 170, 160], "600 K": [170, 170, 170, 170], "900 K": [170, 170, 170, 170]}, "c": {"300 K": [160, 160, 160, 150], "600 K": [160, 160, 160, 160], "900 K": [170, 170, 170, 170]}}, "undoped_seebeck_coefficient_microvolt_per_K": {"300 K": -8, "600 K": -4, "900 K": 0}, "undoped_seebeck_coefficient_with_scattering_by_density_of_states_microvolt_per_K": {"300 K": -3, "600 K": -11, "900 K": -17}, "undoped_seebeck_coefficient_by_axis_microvolt_per_K": {"a": {"300 K": -10, "600 K": -7, "900 K": -2}, "b": {"300 K": -4, "600 K": 1, "900 K": 7}, "c": {"300 K": -10, "600 K": -8, "900 K": -5}}, "undoped_conductivity_over_relaxation_time_1e18_per_ohm_m_s": {"300 K": 170, "600 K": 170, "900 K": 170}, "undoped_conductivity_over_relaxation_time_by_axis_1e18_per_ohm_m_s": {"a": {"300 K": 170, "600 K": 180, "900 K": 180}, "b": {"300 K": 170, "600 K": 170, "900 K": 170}, "c": {"300 K": 160, "600 K": 160, "900 K": 170}}, "undoped_carriers_of_each_sign_per_cm3": {"300 K": 1.2e+21, "600 K": 1.4e+21, "900 K": 1.6e+21}, "fermi_level_below_the_valence_band_top_eV": {"300 K": [0.36, 0.36, 0.36, 0.41], "600 K": [0.36, 0.36, 0.36, 0.41], "900 K": [0.35, 0.35, 0.36, 0.4]}, "conductivity_mass_in_electron_masses": {"300 K": [0.52, 0.52, 0.52, 0.56], "600 K": [0.55, 0.55, 0.55, 0.58], "900 K": [0.6, 0.6, 0.6, 0.64]}, "seebeck_mass_in_electron_masses": {"300 K": [1.4, 1.4, 1.4, 1.8], "600 K": [1.6, 1.6, 1.7, 1.9], "900 K": [1.7, 1.7, 1.8, 1.9]}, "highest_power_factor_over_relaxation_time_1e10_W_per_m_K2_s": {"600 K": null, "900 K": 0.74}, "doping_at_that_power_factor_per_cm3": {"600 K": null, "900 K": 1e+21}, "seebeck_coefficient_at_that_power_factor_microvolt_per_K": {"600 K": null, "900 K": 7}, "overlap_of_these_bands_eV": 0.7}, "structure": {"cell": {"a": 3.384, "b": 16.879, "c": 6.575}, "sites": [["Pd", "4a", 0, 0.04, 0], ["Pd", "4a", 0, 0.1677, 0.3727], ["Pd", "4a", 0, 0.3233, 0.5218], ["Pd", "4a", 0, 0.4161, 0.159], ["As", "4a", 0, 0.2016, 0.7533], ["As", "4a", 0, 0.4414, 0.7866]], "relaxed_in": "r²SCAN", "starting_structure": "a measured one from the Crystallography Open Database"}, "ground_state": {"method": "r²SCAN", "program": "dft", "energy_above_hull_meV_per_atom": 1, "magnetic_order": "none"}, "notes_on_the_results": {"notes": ["The undoped crystal's own electrons and holes change the coefficient by 10 μV/K or more up to 10²¹ per cm³ at 300 K, up to 10²¹ at 600 K and up to 10²¹ at 900 K, and the second set's often at heavier doping and lower temperature too. Those values, of which some even have their sign reversed, hang on the overlap, and on giving electrons and holes the same relaxation time. r²SCAN can close a real gap. HSE06 gives these bands no gap.", "The bands have an overlap of 0.70 eV, against an overlap of 0.70 eV without spin–orbit coupling. A narrow gap or an overlap can change much with the method, and these results with it.", "Within 0.3 eV of their top, the valence bands have maxima at a point near k = (0.18, 0.01, 0.43) (2 valleys, in one spin–orbit branch), at a point near k = (0.17, 0, 0.5) (2 valleys, in one spin–orbit branch, 0.01 eV lower), at a point near k = (0.17, 0, 0.5) (2 valleys, 0.06 eV lower) and at a point near k = (0.24, 1, 0) (2 valleys, in one spin–orbit branch, 0.26 eV lower). Here k is in the reciprocal axes of the conventional cell. Valleys with a barrier of under 15 meV between them count as one. Where the coupling parts the spins, a valley that is named for a point may lie beside it. Where two bands cross, the interpolation can make the crossing look like a valley.", "The sums count the calculated bands' states within 1.2 eV of the band edges, with BoltzTraP2's limit on the Fermi function's argument (fd._FD_XMAX) set to 60. For the second set, our script finds the mean squared velocity at each energy in bins of 0.005 meV, on up to eight randomly shifted k-meshes.", "BoltzTraP2 interpolated the bands from 2,719 k-points that symmetry leaves distinct, and misses further points near the edges by about 2 meV. The crystal's lattice planes lie up to 8.4 Å apart, so each k-point near a band edge was put on a line of 16 across the zone, at right angles to those planes. As a check, the sums were repeated with lines of half as many, and with a Fourier series that is smoother from one line to the next, and on a coarser mesh of the interpolated bands, each time with other random shifts. That changes the given tables of Seebeck coefficients and conductivities by 1% or less, with a coefficient's size taken as at least 86 μV/K and at most 500. Any that it changes by over 5%, or doesn't give, is null, as is an axis's coefficient wherever its conductivity is. So is any mass or power factor that rests on one, or itself changes by over 10%, or whose best doping isn't settled.", "If the real crystal has a gap, even HSE06 may leave it too narrow or closed, since the structure was relaxed without one, which can move the bonds that set it.", "The undoped values hang on the overlap, and the coefficient above all on the assumption that electrons and holes have the same relaxation time.", "The highest power factor is sought among the dopings of 10¹⁷ to 10²¹ per cm³ that give the coefficient the carriers' own sign, and leave the Fermi level within 0.5 eV of the overlap. At 900 K it is still rising at one of those limits. At 300 K there is no such doping. At 900 K its coefficient is under 100 μV/K in size, so the carriers' own conduction of heat would leave a poor thermoelectric."]}, "run_times": {"this_property": ["r²SCAN+SOC single point with band energies, 7 runs (12 atoms, 320 k-points): from 65 s (bands at 51 k-points) to 96 s (bands at 139 k-points) on 16 vCPUs (AMD EPYC), summing to 10 min.", "r²SCAN+SOC single point with band energies, 10 runs (12 atoms, 320 k-points): from 2.6 min (bands at 191 k-points) to 17 min (bands at 192 k-points) on 16 vCPUs (Intel Xeon), summing to 76 min.", "BoltzTraP2, band interpolation and Boltzmann transport, 2 runs (12 atoms, 26 bands, 2,719 irreducible k-points): 2.7 to 3.3 min each on 16 vCPUs (AMD EPYC).", "BoltzTraP2, band interpolation and Boltzmann transport, 2 runs (12 atoms, 26 bands): 1.8 min (2,719 irreducible k-points) and 2.0 min (2,147 irreducible k-points) on 4 vCPUs.", "BoltzTraP2, band interpolation and search for valleys (12 atoms, 26 bands, 813 irreducible k-points): 33 s on 4 vCPUs (AMD EPYC).", "Together these used 25 vCPU-hours."]}}